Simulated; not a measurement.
{"formula": "CaZnSnAs2", "space_group": "Cmc2_1", "property": "Bader charges", "method": {"name": "r²SCAN, with Bader's analysis of the density", "program": "our DFT code", "known_error": "In our tests on over 100 crystals, our DFT code's and VASP's mean charges of an element differed by 0.01 e in the median, and by about 0.3 e at most, in perchlorates, where our DFT code's match a calculation with all the electrons."}, "notes": ["Sites are numbered by element in the order of the structure's list, and are given only where an element's atoms differ by 0.05 e or more.", "A Bader charge is not an oxidation state: in a salt it's usually smaller, and in an alloy it also counts how the atoms share the space.", "Our own script averages the atoms' charges, and gives any maximum of the density on a bond between two like atoms of a non-metal or metalloid to those atoms.", "The values leave out spin–orbit coupling."], "values": {"mean_charges_e": {"Ca": 1.44, "Zn": 0.53, "Sn": 0.47, "As": -1.22}, "charges_of_unlike_sites_e": {"As1": -1.31, "As2": -1.13}, "mean_basin_volumes_Å3": {"Ca": 14.7, "Zn": 15.6, "Sn": 29.4, "As": 31.9}}, "structure": {"cell": {"a": 4.095, "b": 14.641, "c": 8.237}, "sites": [["Ca", "4a", 0, 0.1757, 0], ["Zn", "4a", 0, 0.3967, 0.1929], ["Sn", "4a", 0, 0.0841, 0.3632], ["As", "4a", 0, 0.1957, 0.6355], ["As", "4a", 0, 0.4746, 0.4678]], "relaxed_in": "r²SCAN", "starting_structure": "a calculated one from the Open Quantum Materials Database"}, "ground_state": {"method": "r²SCAN", "program": "our DFT code", "energy_above_hull_meV_per_atom": 84, "magnetic_order": "none"}, "notes_on_the_results": {"notes": ["The remaining notes are on the crystal's structure and ground state.", "At its size, the gap in r²SCAN is typically 20 to 40% too narrow, by our tests, and can be under half the real one."]}, "run_times": {"this_property": ["Our DFT code, r²SCAN single point with Bader charges (10 atoms, 162 k-points): 35 s on 4 vCPUs (AMD EPYC)."]}}